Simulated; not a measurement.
{"formula": "CaMgZn2H8", "space_group": "P-3", "property": "band gap", "method": {"name": "HSE06, without phonons or spin–orbit coupling, but for the values that name the coupling", "program": "dft", "known_error": "In our tests on crystals other than halides to which it gave 4 to 6 eV, HSE06 missed 14 measured band gaps by 0.4 eV on average, nearly always too narrow, and 28 edges of absorption by as much, either way."}, "notes": ["HSE06's band edges were sought on its k-mesh, at points where the ground state's bands lie at or near their edges, and where its own levels pointed to a narrower gap. So a place that symmetry doesn't fix is usually taken from those bands, and is only rough.", "Coordinates of k are in the reciprocal axes of the conventional cell."], "structure": {"cell": {"a": 4.778, "c": 6.742}, "sites": [["Ca", "1a", 0, 0, 0], ["Mg", "1b", 0, 0, 0.5], ["Zn", "2d", "1/3", "2/3", 0.2401], ["H", "2d", "1/3", "2/3", -0.0001], ["H", "6g", 0.0464, 0.3131, 0.3055]], "relaxed_in": "r²SCAN", "starting_structure": "a calculated one from the Alexandria database"}, "values": {"band_gap_eV": 4.48, "gap_type": "indirect", "valence_top_at": "near k = (0.04, 0.12, 0.07)", "conduction_bottom_at": "near k = (0.33, 0.33, 0.09)", "least_direct_gap_eV": 4.79, "least_direct_gap_at": "near k = (0.09, 0.08, 0.12)", "band_gap_with_spin_orbit_eV": 4.48}, "ground_state": {"method": "r²SCAN", "program": "dft", "energy_above_hull_meV_per_atom": 53, "band_gap_eV": 3.87, "magnetic_order": "none"}, "notes_on_the_results": {"notes": ["Spin–orbit coupling doesn't change the gap in r²SCAN on this structure, and so is taken not to change HSE06's."]}, "run_times": {"this_property": ["HSE06 single point with band energies (12 atoms, 48 k-points, bands at 6 k-points): 11 s on 16 vCPUs (Intel Xeon).", "r²SCAN+SOC single point with band energies (12 atoms, 81 k-points, with a search for the band edges over many further k-points): 5 s on 16 vCPUs (Intel Xeon).", "Together these used 4.3 vCPU-minutes.", "Of these, the runs added for a study of the band edges with spin–orbit coupling (methods run: r²SCAN+SOC) used 80 vCPU-seconds.", "A calculation may also rest on runs that weren't added for it."]}}